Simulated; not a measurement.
{"formula": "TlSbO4", "space_group": "Cmmm", "property": "spin–orbit splittings at the band edges", "method": {"name": "r²SCAN with spin–orbit coupling", "program": "dft", "known_error": "In our tests on 11 semiconductors with no atom heavier than tellurium, r²SCAN's split-off energies were typically 5% under the measured ones (in Carrier and Wei, arXiv:cond-mat/0403409), while its gaps are usually too narrow, and its spin splittings have had only one test against measurement (Sakano et al., arXiv:1205.3005)."}, "notes": ["The bands, and so the gap, were made self-consistent with spin–orbit coupling, with no atom moved.", "The crystal has an inversion, which with time reversal keeps every level twofold, so no band's spins are split."], "caution": "The crystal's structure or ground state is in some doubt; see the notes after the results.", "values": {"r²SCAN_gap_without_the_coupling_eV": 0.34, "r²SCAN_gap_with_the_coupling_eV": 0.36, "valence_top_at": "Γ", "conduction_bottom_at": "Γ", "valence_spin_splitting_meV": 0, "valence_spin_splitting_coefficient_α_eV_Å": 0, "conduction_spin_splitting_meV": 0, "conduction_spin_splitting_coefficient_α_eV_Å": 0}, "structure": {"cell": {"a": 6.839, "b": 7.208, "c": 3.216}, "sites": [["Tl", "2a", 0, 0, 0], ["Sb", "2c", 0.5, 0, 0.5], ["O", "4h", 0.2149, 0, 0.5], ["O", "4i", 0, 0.3244, 0]], "relaxed_in": "r²SCAN", "starting_structure": "a calculated one from the Open Quantum Materials Database"}, "ground_state": {"method": "r²SCAN", "program": "dft", "energy_above_hull_meV_per_atom": 58, "magnetic_order": "none"}, "notes_on_the_results": {"notes": ["Without the coupling, neither edge is a threefold level that lies clear of the other bands, so no split-off energy is given.", "The remaining notes are on the crystal's structure and ground state.", "The crystal lies 58 meV per atom above another structure of this formula, one built by analogy with a form of TmSbO₄, in space group P2_1/c.", "In r²SCAN, a gap as narrow as this crystal's is often half the real one, or less."]}, "run_times": {"this_property": ["r²SCAN+SOC single point with band energies (6 atoms, 180 k-points, with a search for the band edges over many further k-points): 6 s on 16 vCPUs (AMD EPYC)."]}}